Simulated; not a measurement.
{"molecule": "ReO2Cl", "what": "The cross section and rate for the ionisation of chlorodioxorhenium by electrons, with its polarisability, in the gas", "formula": "ClO2Re", "about": "Each species is calculated as one molecule in vacuum, in its lowest form found. Molecules are chosen to fill series, and some have never been made.", "series": ["The ions of MO2Cl, in the gas", "The ions of ReO2X, in the gas", "The ions of ReOₙCl, in the gas", "The ions of ReO2Clₙ, in the gas"], "method": {"structure": "The lowest form found of the neutral, a singlet, from starts that the learned potential OrbMol-v2 proposed. It was relaxed in ωB97X-D3(BJ), in PySCF.", "cross_section": "The binary-encounter-Bethe (BEB) model of Kim and Rudd (Phys. Rev. A 50, 3954), a formula with no fitted constant, on the binding and kinetic energies of Hartree–Fock orbitals from PySCF 2.15.1. Those are in def2-TZVP. The level with the largest share (98%) of the orbital that ωB97X-D3(BJ)'s ion lacks is moved to ωB97M-V's vertical ionisation energy, as is any that lies above that, and the others keep Hartree–Fock's energies, which are often too deep. The rates depend strongly on those levels, so they're rougher than the peak. It's the total over all the ions that a collision gives, but leaves out excitation followed by autoionisation. Orbitals of like energies are listed together. Atoms beyond Ne have that basis uncontracted, and SBKJC core potentials, after Huo and Kim (Chem. Phys. Lett. 319, 576). Ionisation from those cores is left out.", "on_G₀W₀'s_levels": "The same sum, on ωB97X-D3(BJ)'s orbitals in that basis, with their binding energies from PySCF's G₀W₀ (density-fitted, by analytic continuation), and with no level moved. Each estimates a band of the photoelectron spectrum, without spin–orbit coupling, though beyond about 20 eV a real band often breaks up into satellites. Levels that DFT puts deeper than 40 eV only keep DFT's energies, and are marked so. A level's make-up is Löwdin's, in the free atoms' orbitals.", "dipole_and_polarisability": "ωB97M-V without its VV10 term, in PySCF, with all electrons in x2c-TZVPPall and diffuse functions. The polarisability is the electronic part alone, from the dipole in small static fields."}, "checks_against_measurements": ["On 1 measured peak cross section of a transition metal's compound, BEB on Hartree–Fock's levels is off by 0.30 Å² (2.0%), but that is too few to judge. BEB on G₀W₀'s levels is off by 9.7%.", "The rates, and the cross sections away from the peak, aren't checked.", "On 23 measured first photoelectron bands of transition metals' compounds (mostly closed shells), G₀W₀ is off by a mean of 0.25 eV (2.6%) and at most 0.7 eV, which passes the limit of 5% that was set beforehand. Their deeper levels aren't checked.", "On 16 measured polarisabilities (of hydrides, halides, three metallocenes and OsO4), ωB97M-V is off by a mean of 0.31 Å³ (3.6%), which passes the limit of 6% that was set beforehand, as do its trends. It had no case like this one, so this counts as unchecked."], "doubts": ["Some of these results are doubtful; see the notes after them."], "vertical_ionisation_energy_eV": {"ωB97M-V": 10.08, "PBE0-D3(BJ)": 9.88, "r²SCAN-D4": 9.71, "B2GP-PLYP-D3(BJ)": 10.39, "CCSD(T)": 9.91}, "Hartree–Fock_orbitals_[binding_eV,kinetic_eV,electrons]": [[11.4, 44.5, 2, "moved to the ionisation energy"], [14.0, 37.5, 2], [14.0, 51.2, 2], [14.4, 40.6, 2], [14.8, 47.3, 2], [15.2, 38.7, 2], [15.8, 51.7, 2], [17.3, 49.0, 2], [17.9, 59.3, 2], [18.1, 50.8, 2], [31.1, 16.8, 2], [35.0, 83.4, 2], [35.7, 79.8, 2], [62.2, 53.6, 4], [63.1, 52.6, 2], [105.1, 39.8, 2], [561.4, 794.7, 4]], "BEB_cross_section_Å²": {"12 eV": 0.206, "15 eV": 0.646, "20 eV": 2.48, "30 eV": 5.47, "50 eV": 8.21, "70 eV": 9.05, "100 eV": 9.16, "200 eV": 7.72, "500 eV": 4.75, "1000 eV": 2.94}, "its_peak": {"eV": 88, "Å²": 9.21}, "BEB_rate_coefficient_for_Maxwellian_electrons_m³_per_s": {"kT = 2 eV": {"value": 1.2e-16, "with_the_methods'_highest_and_lowest_ionisation_energies": [1.1e-16, 1.5e-16]}, "kT = 3 eV": {"value": 1.2e-15, "with_the_methods'_highest_and_lowest_ionisation_energies": [1.1e-15, 1.3e-15]}, "kT = 5 eV": {"value": 8.8e-15, "with_the_methods'_highest_and_lowest_ionisation_energies": [8.5e-15, 9.3e-15]}, "kT = 10 eV": {"value": 5.3e-14, "with_the_methods'_highest_and_lowest_ionisation_energies": [5.2e-14, 5.5e-14]}}, "on_G₀W₀'s_levels": {"G₀W₀_levels_[binding_eV,kinetic_eV,electrons,make-up]": [[9.7, 41.9, 2, "61% Re 5d, 25% Re 6s"], [12.6, 63.4, 2, "92% O 2p"], [13.2, 35.2, 4, "70% Cl 3p, 28% O 2p"], [13.3, 52.4, 2, "59% O 2p, 32% Cl 3p"], [14.3, 42.9, 2, "40% O 2p, 30% Re 5d"], [14.7, 54.0, 2, "61% O 2p, 38% Re 5d"], [15.3, 50.6, 2, "44% O 2p, 32% Cl 3p"], [15.8, 57.5, 2, "51% O 2p, 30% Re 5d"], [16.1, 46.2, 2, "39% O 2p, 36% Re 5d"], [26.2, 17.3, 2, "90% Cl 3s"], [29.4, 85.0, 2, "83% O 2s"], [30.1, 80.7, 2, "78% O 2s"], [55.6, 53.7, 4, "98% Re 5p", "DFT's"], [56.5, 52.8, 2, "94% Re 5p", "DFT's"], [94.0, 40.4, 2, "97% Re 5s", "DFT's"], [524.9, 793.9, 4, "100% O 1s", "DFT's"]], "BEB_cross_section_Å²": {"10 eV": 0.0344, "12 eV": 0.282, "15 eV": 1.11, "20 eV": 3.49, "30 eV": 6.82, "50 eV": 9.79, "70 eV": 10.6, "100 eV": 10.6, "200 eV": 8.8, "500 eV": 5.36, "1000 eV": 3.3}, "its_peak": {"eV": 83, "Å²": 10.7}, "BEB_rate_coefficient_for_Maxwellian_electrons_m³_per_s": {"kT = 2 eV": 1.9e-16, "kT = 3 eV": 1.7e-15, "kT = 5 eV": 1.2e-14, "kT = 10 eV": 6.8e-14}, "agreement": "Its first level, at 9.70 eV, is 3% below ωB97M-V's vertical ionisation energy without its spin–orbit shift. Its peak is 16% above that on Hartree–Fock's levels, and its rate at kT = 3 eV is 47% above theirs."}, "in_ωB97M-V": {"dipole_moment_D": 2.07, "mean_polarisability_Å³": 8.47}, "atoms_in_ωB97X-D3(BJ)_Å": "Re 0.000 0.000 0.000; O 0.298 -1.647 0.062; O -1.536 0.396 -0.538; Cl 1.500 1.517 0.573", "notes_on_the_results": {"doubts": ["In the reference determinant of B2GP-PLYP-D3(BJ), ReO2Cl⁺ at the neutral's structure is a mixture of spins (⟨S²⟩ is 1.11, against 0.75 for a pure doublet), which makes B2GP-PLYP-D3(BJ) less sure."]}, "run_times": ["ωB97X-D3(BJ) relaxations of a neutral species, with its vibrations, and its single points in four functionals and with spin–orbit coupling, and its ions at that structure, its Hartree–Fock orbitals and its dipole in small fields, in PySCF (4 atoms): 981 s on 4 vCPUs (AMD EPYC).", "a repeat of a neutral's Hartree–Fock orbitals, in PySCF (4 atoms): 25 s on 16 vCPUs (AMD EPYC).", "ωB97X-D3(BJ) single points of a neutral and its cation, with the neutral's Hartree–Fock orbitals and G0W0 levels, in PySCF (4 atoms): 37 s on 4 vCPUs (AMD EPYC)."]}